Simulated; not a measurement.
{"formula": "Ba2HfF8", "space_group": "Cm", "property": "spin–orbit splittings at the band edges", "method": {"name": "r²SCAN with spin–orbit coupling", "program": "dft", "known_error": "In our tests on 11 semiconductors with no atom heavier than tellurium, r²SCAN's split-off energies were typically 5% under the measured ones (in Carrier and Wei, arXiv:cond-mat/0403409), while its gaps are usually too narrow, and its spin splittings have had only one test against measurement (Sakano et al., arXiv:1205.3005)."}, "notes": ["The bands, and so the gap, were made self-consistent with spin–orbit coupling, with no atom moved.", "Coordinates of k are in the reciprocal axes of the conventional cell.", "The remaining notes are on the crystal's structure and ground state.", "The gap of a halide in r²SCAN is typically 25 to 35% too narrow, by our tests."], "caution": "Some of these results are doubtful; see the notes after them.", "values": {"r²SCAN_gap_without_the_coupling_eV": 7.22, "r²SCAN_gap_with_the_coupling_eV": 7.19, "valence_top_at": "near k = (0.03, 0, 0)", "conduction_bottom_at": "near k = (0.03, 0, 0)", "valence_spin_splitting_meV": 3, "valence_spin_splitting_coefficient_α_eV_Å": "under 0.05", "conduction_spin_splitting_meV": 3, "conduction_spin_splitting_coefficient_α_eV_Å": "under 0.05"}, "structure": {"cell": {"a": 6.472, "b": 15.354, "c": 4.185, "beta": 125.24}, "sites": [["Ba", "4b", 0, 0.1666, 0], ["Hf", "2a", 0.4895, 0, 0.0736], ["F", "2a", 0.1767, 0, 0.0805], ["F", "2a", 0.6103, 0, 0.6642], ["F", "4b", 0.0032, 0.271, 0.4946], ["F", "4b", 0.2701, 0.4101, 0.305], ["F", "4b", 0.2982, 0.1046, 0.748]], "relaxed_in": "r²SCAN", "starting_structure": "a calculated one from the Alexandria database"}, "ground_state": {"method": "r²SCAN", "program": "dft", "energy_above_hull_meV_per_atom": 59, "magnetic_order": "none"}, "notes_on_the_results": {"notes": ["Without the coupling, the valence edge at Γ has three levels within 173 meV. With it, the second pair of levels there lies 150 meV lower than the first, and the third 219 meV lower. The closest fit to one threefold level has a split-off energy of 90 meV. That doesn't count as a value, since without the coupling another level lies only 94 meV beyond them, and may be among those pairs.", "Without the coupling, the conduction edge isn't a threefold level that lies clear of the other bands, so it gets no split-off energy.", "Spins at the valence edge: the band's two branches lie 3.1 meV apart. The edge lies 0.041 Å⁻¹ from Γ, where time reversal makes them meet, and under 1 meV higher than the band there. Near Γ they have no splitting that is linear in k, or one with a coefficient under 0.05 eV Å. The fit gives about 0.047, which is too small to be resolved here.", "Spins at the conduction edge: the band's two branches lie 3.2 meV apart. The edge lies 0.033 Å⁻¹ from Γ, where time reversal makes them meet, and under 1 meV lower than the band there. Near Γ they have no splitting that is linear in k, or one with a coefficient under 0.05 eV Å. The fit gives about 0.049, which is too small to be resolved here.", "The remaining notes are on the crystal's structure and ground state.", "The crystal lies 59 meV per atom above another structure of this formula, one built by analogy with a form of Ba₂ZrF₈, in space group Pnma."]}, "run_times": {"this_property": ["r²SCAN+SOC single point with band energies (11 atoms, 60 k-points, with a search for the band edges over many further k-points): 30 s on 16 vCPUs (AMD EPYC)."]}}